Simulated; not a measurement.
{"formula": "Ga7Al", "space_group": "Fm-3m", "property": "electric field gradients and quadrupole couplings", "method": {"name": "r²SCAN", "program": "dft", "known_error": "In our tests on 74 crystals, 83 quadrupole couplings of various elements lay typically 10% from the measured ones, and within 25% four times in five, though small ones can be far off."}, "notes": ["The gradients are for atoms at rest. Vzz is the tensor's principal value of largest size. A coupling is the size of eQVzz/h, for the isotope's tabulated quadrupole moment Q (Stone, IAEA, INDC(NDS)-0833, 2021). A site's number counts its element's sites in the structure's order."], "structure": {"cell": {"a": 8.245}, "sites": [["Ga", "4a", 0, 0, 0], ["Ga", "24d", 0, 0.25, 0.25], ["Al", "4b", 0.5, 0.5, 0.5]], "relaxed_in": "r²SCAN", "starting_structure": "a calculated one from the Alexandria database"}, "values": {"sites": {"Ga1": {"Vzz_1e21_V_per_m2": 0.0}, "Ga2": {"Vzz_1e21_V_per_m2": -1.48, "asymmetry": 0.22, "Vzz_axis": "along ⟨110⟩ (towards a neighbouring Al)", "isotope": "69Ga", "quadrupole_coupling_size_MHz": 6.14, "highest_NQR_line_MHz": 3.09}, "Al": {"Vzz_1e21_V_per_m2": 0.0}}}, "ground_state": {"method": "r²SCAN", "program": "dft", "energy_above_hull_meV_per_atom": 140, "magnetic_order": "none"}, "notes_on_the_results": {"notes": ["By Löwdin's projections, Ga2's p orbital along the axis of Vzz holds 0.63 electrons, and the two across it 0.59 each on average. These counts move charge from anions to cations, so they compare only between sites with like neighbours, and to about 0.03 electron. In our tests an imbalance of under 0.2 electron followed the gradient poorly."]}, "run_times": {"this_property": ["r²SCAN single point with electric field gradients, 2 runs (8 atoms): 10 s (11×11×11 k-mesh) and 12 s (14×14×14 k-mesh) on 4 vCPUs (AMD EPYC).", "r²SCAN single point (8 atoms, 9×9×9 k-mesh): 6 s on 4 vCPUs (AMD EPYC).", "Together these used 1.9 vCPU-minutes."]}}